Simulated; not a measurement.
{"formula": "Mg3As2", "space_group": "Ia-3", "property": "point defect", "of": {"defect": "Sc on Mg's site"}, "method": {"name": "HSE06 supercell at one k-point, with the atoms held where r²SCAN left them after a search in PBEsol, and corrected for its size", "program": "VASP 6.6.1, with our DFT code for the band gap and the permittivities, and pydefect 0.10.1 for the correction"}, "notes": ["Where Sc has a partly filled d or f shell, its levels are less sure, since its structures and spins come from semilocal functionals, and a hybrid too can misplace such a shell.", "Only the nearest neighbours are listed, so longer bonds may be left out.", "A shallow level's depth isn't the hybrid's own, since the model takes its mass and permittivity from the study in r²SCAN.", "The remaining notes are on the crystal's structure and ground state.", "The gap in r²SCAN is typically 20 to 30% too narrow, by our tests."], "structure": {"cell": {"a": 12.362}, "sites": [["Mg", "48e", 0.105, 0.1357, 0.6295], ["As", "8a", 0, 0, 0], ["As", "24d", 0.2722, 0, 0.25]], "relaxed_in": "r²SCAN", "starting_structure": "a calculated one from the Materials Project"}, "values": {"host_band_gap_eV": 2.05, "stable_charges": [1, 0], "further_charges_may_be_stable": true, "transition_levels": [{"charges": "+1/0", "above_valence_band_eV": 2.02, "below_conduction_band_eV": 0.03, "kind": "shallow donor"}]}, "ground_state": {"method": "r²SCAN", "program": "our DFT code", "energy_above_hull_meV_per_atom": 0, "magnetic_order": "none"}, "notes_on_the_results": {"notes": ["Charges from +1 to −3 were calculated, in a supercell of 80 atoms whose images lie 12.4 Å apart. There, at one mean-value k-point, away from Γ, VASP relaxed 20 defect structures with PBEsol, and then, with r²SCAN, the best at each charge that the defect held. A relaxation stops, often at its first step in the second functional, once it is predicted to gain under 4 meV more in the first or 8 meV in the second, and that gain is counted. One that runs out of steps may have up to 50 meV left. The size correction (after Kumagai and Oba) uses a static permittivity of 11.7.", "VASP then ran HSE06 on three of the defect's structures and on the perfect cell, with the atoms held. Those are the states that were stable in r²SCAN or might become so, with any other spin that lay lowest in PBEsol but that neither of the two could hold, and the hybrid hasn't tested any other charge. The valence-band top is the perfect cell's highest level, moved by r²SCAN's step from its k-point to the true top, and the gap of 2.1 eV is HSE06's by our DFT code.", "As the Fermi level rises through the gap, the defect's charge goes from +1 to 0. (+1/0) is shallow: no deeper state of its electron was found, and a hydrogen-like model with a calculated band mass of 0.34 free-electron masses binds it by roughly 0.034 eV. No negative state was found to be stable in the gap (but no starting structure put a second electron into the first one's distortion).", "Counting from the valence-band top, the study from r²SCAN's energies, in the same gap, has (+1/0) at 1.87 eV. That study's energy at a charge of 0 isn't plain r²SCAN's, whose self-interaction tends to spread a carrier. The trapped electron's energy is taken from its orbital, as calculated in the same structure without that carrier.", "At a charge of +1, it has 4 As at 2.64 to 2.66 Å, where Mg had 4 As at 2.61 to 2.71 Å."], "on_the_method": {"known_error": "Twenty donors' levels were 0.13 eV from measured ones on average, but the eight deeper than 0.1 eV were 0.3 off and the worst 1.2."}}, "run_times": {"this_property": ["Our DFT code, r²SCAN single point (40 atoms, 3×3×3 k-mesh): 24 s on 4 vCPUs (Intel Xeon).", "Our DFT code, HSE06 single point (40 atoms, 2×2×2 k-mesh): 64 s on 32 vCPUs (Intel Xeon).", "Our DFT code, r²SCAN single point with band energies (40 atoms, 3×3×3 k-mesh, bands at 4 k-points): 10 s on 16 vCPUs (Intel Xeon).", "Our DFT code, r²SCAN DFPT Γ-point phonons, permittivity and Born charges with their ground state (40 atoms, 3×3×3 k-mesh, further k-points of its own for the field's response): 2.6 min on 16 vCPUs (AMD EPYC).", "pydefect, finite-size charge corrections, 29 runs: 2 to 4 s each on 4 vCPUs, summing to 73 s.", "Its runs, timed or not, include those on the perfect crystal, and the semilocal search for the defect's structures."]}}